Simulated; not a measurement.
{"formula": "AgMgPO4", "space_group": "I-4", "property": "second-order optical susceptibility", "method": {"name": "r²SCAN perturbation theory to third order, for the electrons at low frequency with the ions held", "program": "The DFT code, with our own scripts for the figures over directions", "known_error": "In our tests on 17 crystals with gaps over 1.5 eV in r²SCAN, a main entry was typically 15% from the one measured with infrared light and at worst 3 times it, in NaNO₂, and small entries were far rougher."}, "notes": ["The response has local fields but no excitons, and keeps r²SCAN's own gap, which is about 2.9 eV on its k-mesh, though a mesh can miss the band edges.", "d is half of χ⁽²⁾, in Voigt's notation with x, y and z along a, b and c. Symmetry, and Kleinman's at low frequency, gives the entries that aren't listed, and all change sign in the inverted crystal.", "A powder's d is Kurtz and Perry's root mean square over orientations, which ignores phase matching. The largest d is a size, without its sign.", "Miller's ratio is the powder's d over the cube of the mean linear susceptibility.", "The remaining notes are on the crystal's structure and ground state.", "r²SCAN puts Cu's and Ag's filled d levels too high, so such a compound's gap is typically 0.8 to 1.5 eV too narrow, and can close."], "caution": "The crystal's structure or ground state is in some doubt; see the notes after the results.", "structure": {"cell": {"a": 5.133, "c": 7.637}, "sites": [["Ag", "2a", 0, 0, 0], ["Mg", "2b", 0, 0, 0.5], ["P", "2c", 0, 0.5, 0.25], ["O", "8g", 0.133, 0.2917, 0.3646]], "relaxed_in": "r²SCAN", "starting_structure": "a calculated one from the Alexandria database"}, "values": {"powder_d_pm_per_V": 0.79, "largest_d_with_pump_and_harmonic_polarised_alike_pm_per_V": 1.08, "light_polarised_for_that_d": "at θ = 55° from z and φ = 3° from x", "d_pm_per_V": {"d31": -0.93, "d14": -0.1}, "refractive_indices_for_light_polarised": {"across c": 1.622, "along c": 1.628}, "miller_ratio_pm_per_V": 0.181}, "ground_state": {"method": "r²SCAN", "program": "dft", "energy_above_hull_meV_per_atom": 38, "magnetic_order": "none"}, "notes_on_the_results": {"notes": ["The remaining notes are on the crystal's structure and ground state.", "The crystal lies 38 meV per atom above another structure of this formula, one built by analogy with a form of AgCoPO₄, in space group P-1."]}, "run_times": {"this_property": ["r²SCAN DFPT Raman tensors and χ⁽²⁾ with their ground state (7 atoms, 3×3×3 k-mesh, 5×5×5 k-mesh for the density and further k-points of its own for the field's response): 16 s on 16 vCPUs (AMD EPYC)."]}}